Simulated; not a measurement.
{"formula": "Re", "space_group": "P6_3/mmc", "property": "the elastic constants, and the bulk, shear and Young's moduli", "method": {"name": "small strains, starting from the crystal as relaxed in r²SCAN+D4", "program": "our DFT code", "run_in": "r²SCAN+D4", "as_run": ["Our DFT code strained the relaxed crystal, in r²SCAN+D4."], "in_general": "The cell is strained slightly along each independent direction, its atoms are relaxed, and the elastic constants are read from the stresses, in the ground state's own method and magnetic order. The moduli are Hill's means for a dense polycrystal at 0 K. They say how a perfect crystal gives at first, and nothing of when it yields or breaks. Our DFT code, VASP or ABINIT gives the forces and stresses, and our own scripts fit the constants to them. Outside our DFT code they also relax the atoms, and they correct VASP's stress for its cutoff."}, "notes": ["Our DFT code strained the relaxed crystal, in r²SCAN+D4."], "structure": {"cell": {"a": 2.753, "c": 4.455}, "sites": [["Re", "2c", "1/3", "2/3", 0.25]], "relaxed_in": "r²SCAN+D4", "starting_structure": "a measured one from the Crystallography Open Database"}, "values": {"bulk_modulus_in_GPa": 398, "shear_modulus_in_GPa": 183, "Young's_modulus_in_GPa": 476}, "notes_on_the_results": {"notes": ["Elastic constants in GPa (atoms relaxed under strains of about 2%, x along a and y in the plane of a and b): C₁₁ = 664, C₁₂ = 303, C₁₃ = 233, C₃₃ = 721, C₄₄ = 160.", "A polycrystal, by Hill's mean: bulk modulus 398 GPa, shear modulus 183 GPa, Young's modulus 476 GPa, Poisson's ratio 0.30.", "A scan of these strained cells with the program dftd4 found no sharp step in D4."]}, "run_times": {"this_calculation": ["Our DFT code, r²SCAN+D4 relaxation in a fixed cell for the elastic constants, 5 runs (2 atoms, 16,200 k-points): from 3 s (1 step) to 56 s (8 steps) on 16 vCPUs (AMD EPYC), summing to 99 s.", "dftd4, D4 dispersion coefficients under strain (2 atoms): 1 s on 4 vCPUs (Intel Xeon).", "Together these used 26 vCPU-minutes."]}}